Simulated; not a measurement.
{"material": "amorphous Si₇₃Zr₂₀Ca₇ oxynitride with 42% N", "family": "silicate glasses and oxynitrides", "design": {"base": "Si", "second": "Ca", "second_percent": 7, "third": "Zr", "third_percent": 20, "fourth": null, "fourth_percent": 0, "nitrogen": 42}, "nominal_atomic_percent": {"Ca": 2.7, "N": 25.82, "O": 35.65, "Si": 28.13, "Zr": 7.71}, "method": "One cell of this glass, which learned potentials quenched from the melt and DFT then relaxed. One cell's values scatter about the glass's. Springs kept the hot anions from pairing. So fast a quench leaves more disorder than a real glass has, and the composition may really crystallise or unmix. VASP then calculated the cells in r²SCAN+rVV10 at one k-point, without spin. A learned potential proposes how the ions follow a strain or a field, and directions in which it slides are pinned. That can leave one cell's modulus a fifth too high. The moduli are Voigt's averages, an upper bound. Neighbours are counted within 1.32 times the cation's usual distance to its three nearest anions, and their means are over the cations. The mean bond length averages each kind of bond's median. The formation energy is from the elements' crystals and molecules, with no correction. The electrons' responses are plain r²SCAN's. The spectrum is of independent electrons on a finer mesh, with the empty bands raised by HSE06's shift. Tauc's line is fitted where α is 30,000 to 200,000 per cm, and no gap is given where it ends well below the cells' lowest transitions. The index is at 633 nm, from ε∞ in a finite field, with that spectrum's dispersion.", "check_against_measurements": {"summary": "Against measurements on dense films and bulk glasses of oxides and oxynitrides, this method's mean error, and its root-mean-square error in a change, were: density 1% low and 5% (45 cases); Young's modulus 18% low and 21% (29 cases); index 1% high and 3% (34 cases); dielectric constant κ 3% low and 37% (76 cases); Tauc gap 13% low and 23% (31 cases, and 1 with no value). Over amorphous materials of all sorts, they were 1% high and 2% for 50 bond lengths, and 1% high and 13% for 53 coordination numbers. No formation energy or thermal conductivity was compared.", "properties": {"density": {"bar": "met", "least_change_taken_as_resolved": "12%"}, "Young's modulus": {"bar": "missed, with an error in a change of 21% (23% among films), against a bar of 11% and 64% for predicting no change", "least_change_taken_as_resolved": "26%"}, "refractive index": {"bar": "missed, with an error in a change of 4.1% among films, against a bar of 3.5% and 19% for predicting no change", "least_change_taken_as_resolved": "7%"}, "dielectric constant κ": {"bar": "missed, with an error in a change of 37% (45% among films), against a bar of 15% and 90% for predicting no change", "least_change_taken_as_resolved": "45%"}, "Tauc gap": {"bar": "missed, with an error in a change of 23%, against a bar of 9% and 39% for predicting no change", "least_change_taken_as_resolved": "26%"}, "mean bond length": {"bar": "missed, with an error in a change of 2.7% among films, against a bar of 2% and 22% for predicting no change", "least_change_taken_as_resolved": "4%"}, "mean coordination number": {"bar": "missed, with an error in a change of 13% (15% among films), against a bar of 10% and 69% for predicting no change", "least_change_taken_as_resolved": "17%"}}}, "atoms_in_the_cell": {"Ca": 3, "N": 26, "O": 36, "Si": 28, "Zr": 8}, "density_g_per_cm3": 3.367, "youngs_modulus_gpa": 127.279, "mean_coordination": 4.59, "mean_bond_length_angstrom": 1.901, "formation_energy_ev_per_atom": -2.239, "static_dielectric_constant": 10.258, "refractive_index": 1.924, "tauc_gap_ev": 4.108, "bulk_modulus_gpa": 97.074, "shear_modulus_gpa": 49.661, "electronic_dielectric_constant": 3.583, "hse06_gap_between_levels_at_gamma_ev": 3.912, "failures": [], "structure_from_the_learned_potential": {"cubic_cell_side_angstrom": 10.848, "positions_angstrom": {"Ca": [[1.944, 2.274, 10.352], [2.07, 7.004, 4.213], [1.073, 9.244, 9.377]], "N": [[8.134, 7.426, 4.262], [2.925, 7.158, 8.191], [1.904, 0.232, 1.429], [5.051, 8.485, 8.101], [4.742, 6.715, 10.274], [6.157, 9.879, 2.226], [6.476, 4.369, 9.39], [3.353, 10.089, 3.211], [4.405, 3.724, 3.229], [1.708, 4.584, 3.878], [2.809, 3.409, 5.78], [10.177, 1.151, 1.441], [5.024, 2.911, 7.747], [10.27, 8.127, 10.698], [0.121, 9.159, 2.364], [0.4, 5.778, 8.498], [5.353, 8.49, 4.443], [2.098, 8.201, 0.739], [6.051, 1.618, 10.01], [5.412, 6.069, 7.194], [8.733, 1.194, 9.873], [4.289, 0.176, 5.887], [4.268, 1.595, 1.623], [4.096, 9.549, 0.292], [10.624, 4.034, 6.095], [7.468, 8.862, 7.165]], "O": [[1.508, 0.184, 5.725], [8.115, 5.461, 2.021], [2.544, 3.767, 1.372], [8.074, 2.99, 6.53], [1.712, 5.783, 6.271], [6.782, 10.091, 9.655], [8.434, 3.19, 0.845], [2.721, 4.345, 8.264], [7.258, 3.348, 3.238], [2.686, 1.686, 7.798], [3.199, 8.554, 5.766], [8.65, 10.275, 3.466], [0.237, 4.098, 10.723], [9.866, 9.402, 5.956], [4.062, 3.243, 10.428], [9.704, 10.102, 8.442], [9.628, 7.707, 8.079], [7.475, 7.68, 9.625], [0.452, 6.469, 1.97], [4.196, 7.68, 2.06], [2.375, 1.959, 3.583], [5.837, 3.45, 5.442], [7.152, 0.746, 7.579], [7.475, 0.952, 1.572], [8.084, 5.885, 6.593], [6.334, 5.594, 4.077], [10.813, 7.103, 4.995], [6.658, 0.842, 4.279], [10.198, 1.643, 7.527], [2.691, 9.952, 7.892], [0.624, 0.614, 9.637], [9.045, 5.812, 10.072], [9.424, 3.893, 8.494], [9.95, 3.824, 2.891], [5.515, 4.419, 1.17], [6.581, 7.288, 2.04]], "Si": [[8.469, 3.864, 2.311], [9.117, 9.131, 7.305], [4.192, 3.38, 1.39], [8.767, 1.581, 0.709], [0.269, 10.762, 1.796], [2.839, 9.61, 1.522], [1.332, 4.303, 5.53], [9.167, 7.417, 9.707], [7.219, 0.795, 9.177], [1.957, 5.764, 7.925], [3.859, 7.826, 0.403], [7.267, 0.049, 2.991], [0.417, 7.912, 1.178], [10.289, 4.826, 9.516], [5.916, 3.988, 3.92], [10.082, 0.783, 8.894], [2.674, 0.387, 6.711], [2.985, 3.404, 4.064], [5.556, 8.416, 2.744], [7.418, 6.446, 3.153], [9.595, 3.064, 7.062], [6.633, 8.821, 8.639], [3.055, 0.888, 2.617], [3.466, 8.62, 7.399], [4.097, 9.674, 4.78], [5.363, 3.036, 9.461], [3.385, 3.114, 7.349], [4.632, 6.819, 8.529]], "Zr": [[9.697, 8.724, 4.113], [6.593, 7.398, 5.898], [6.552, 5.634, 0.068], [5.48, 0.217, 0.636], [6.697, 4.437, 7.309], [10.102, 6.093, 6.545], [6.058, 1.433, 6.058], [0.735, 4.497, 1.961]]}}, "structure_relaxed_by_dft": {"cubic_cell_side_angstrom": 10.831, "positions_angstrom": {"Ca": [[1.935, 2.258, 10.334], [2.084, 6.984, 4.202], [1.055, 9.212, 9.343]], "N": [[8.116, 7.429, 4.269], [2.91, 7.16, 8.177], [1.906, 0.239, 1.409], [5.04, 8.477, 8.081], [4.745, 6.701, 10.252], [6.156, 9.854, 2.228], [6.46, 4.365, 9.373], [3.334, 10.077, 3.204], [4.407, 3.705, 3.218], [1.711, 4.574, 3.872], [2.817, 3.404, 5.774], [10.185, 1.193, 1.452], [5.028, 2.894, 7.734], [10.24, 8.125, 10.687], [0.136, 9.153, 2.353], [0.392, 5.77, 8.494], [5.327, 8.483, 4.444], [2.092, 8.191, 0.706], [6.048, 1.615, 10.0], [5.411, 6.057, 7.193], [8.735, 1.194, 9.86], [4.263, 0.185, 5.886], [4.271, 1.583, 1.624], [4.112, 9.518, 0.303], [10.596, 4.033, 6.084], [7.455, 8.85, 7.148]], "O": [[1.471, 0.232, 5.745], [8.112, 5.458, 2.026], [2.54, 3.747, 1.37], [8.048, 2.959, 6.498], [1.705, 5.77, 6.262], [6.781, 10.074, 9.651], [8.41, 3.197, 0.846], [2.731, 4.354, 8.252], [7.255, 3.346, 3.25], [2.684, 1.696, 7.814], [3.169, 8.55, 5.753], [8.653, 10.276, 3.47], [0.22, 4.06, 10.694], [9.869, 9.38, 5.945], [4.053, 3.229, 10.41], [9.679, 10.082, 8.433], [9.609, 7.691, 8.065], [7.459, 7.665, 9.605], [0.46, 6.456, 1.965], [4.178, 7.638, 2.072], [2.363, 1.956, 3.572], [5.812, 3.45, 5.442], [7.138, 0.731, 7.568], [7.477, 0.943, 1.565], [8.072, 5.873, 6.564], [6.314, 5.597, 4.071], [10.81, 7.088, 4.965], [6.629, 0.841, 4.264], [10.189, 1.645, 7.518], [2.68, 9.951, 7.888], [0.642, 0.59, 9.612], [9.017, 5.797, 10.065], [9.375, 3.894, 8.462], [9.943, 3.813, 2.901], [5.521, 4.401, 1.162], [6.567, 7.274, 2.036]], "Si": [[8.462, 3.86, 2.318], [9.104, 9.118, 7.287], [4.196, 3.361, 1.381], [8.766, 1.589, 0.707], [0.273, 10.761, 1.789], [2.83, 9.593, 1.508], [1.329, 4.284, 5.523], [9.145, 7.405, 9.695], [7.217, 0.8, 9.167], [1.946, 5.761, 7.919], [3.863, 7.799, 0.404], [7.26, 0.045, 2.987], [0.423, 7.898, 1.172], [10.258, 4.807, 9.494], [5.906, 3.986, 3.919], [10.075, 0.777, 8.88], [2.657, 0.407, 6.714], [2.988, 3.393, 4.058], [5.536, 8.398, 2.744], [7.412, 6.445, 3.155], [9.571, 3.052, 7.033], [6.624, 8.814, 8.623], [3.047, 0.889, 2.606], [3.456, 8.621, 7.387], [4.077, 9.67, 4.774], [5.359, 3.027, 9.447], [3.393, 3.116, 7.343], [4.618, 6.807, 8.518]], "Zr": [[9.696, 8.716, 4.098], [6.558, 7.395, 5.896], [6.565, 5.616, 0.075], [5.483, 0.213, 0.641], [6.695, 4.428, 7.298], [10.084, 6.089, 6.518], [6.05, 1.438, 6.053], [0.741, 4.479, 1.958]]}}, "run_times": ["melt and quench on the learned potential PET-MAD-S 1.6 (with VASP's single points, to correct its pressure), 6 runs (99 to 102 atoms): 4,587 to 8,021 s each on 4 vCPUs (AMD EPYC, Intel Xeon).", "r²SCAN+rVV10 relaxation in VASP, 6 runs (99 to 102 atoms): 227 to 681 s each on 16 vCPUs (AMD EPYC, Intel Xeon).", "r²SCAN response to a field in VASP, 4 runs (99 to 101 atoms): 1,442 to 1,978 s each on 16 vCPUs (AMD EPYC).", "r²SCAN+rVV10 force constants in VASP, 4 runs (99 to 101 atoms): 474 to 736 s each on 16 vCPUs (AMD EPYC, Intel Xeon).", "r²SCAN+rVV10 elastic constants in VASP, 6 runs (99 to 102 atoms): 564 to 1,206 s each on 16 vCPUs (AMD EPYC).", "HSE06 levels in VASP, 4 runs (99 to 101 atoms): 170 to 228 s each on 16 vCPUs (AMD EPYC).", "r²SCAN optical spectrum in VASP, 4 runs (99 to 101 atoms): 410 to 751 s each on 16 vCPUs (AMD EPYC, Intel Xeon)."]}